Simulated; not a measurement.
{"formula": "UFeSi", "space_group": "Pnma", "property": "band gap", "method": {"name": "HSE06, without phonons or spin–orbit coupling", "program": "dft", "known_error": "In our tests HSE06 closed several narrow gaps, of up to 0.3 eV, and an optical one of 0.75 eV. A zero can also be false where the real crystal has a lower symmetry."}, "notes": ["The remaining notes are on the crystal's structure and ground state.", "A partly filled 5f shell has several states in r²SCAN, and a calculation can end in one that is up to 0.1 eV per atom above the lowest, with another gap and another ranking of the magnetic orders. In our tests, r²SCAN's volumes for metals with moments on uranium ran from 4% too small to 7% too large.", "DFT can miss strong correlation in the 5f bands of uranium, so the real states at the Fermi level may be quite different.", "r²SCAN can give a metal moments that are too large, or that the real one lacks, and can choose the wrong order."], "caution": "Some of these results are doubtful; see the notes after them.", "values": {"band_gap_eV": 0.0}, "structure": {"cell": {"a": 7.13, "b": 4.233, "c": 6.578}, "sites": [["U", "4c", 0.0214, 0.25, 0.1781], ["Fe", "4c", 0.356, 0.25, 0.944], ["Si", "4c", 0.195, 0.25, 0.6139]], "relaxed_in": "r²SCAN", "starting_structure": "a measured one from the Crystallography Open Database"}, "ground_state": {"method": "r²SCAN", "program": "dft", "energy_above_hull_meV_per_atom": 0, "band_gap_eV": 0.0, "band_gap_with_spin_orbit_eV": 0.0, "magnetic_order": "ferrimagnetic", "kind_of_order_is_decided_in_this_method": false}, "notes_on_the_results": {"notes": ["Neither spin has a gap at the Fermi level in HSE06.", "HSE06's state is the lower of two that were found with the d or f orbitals filled differently, by 12 meV per atom.", "The remaining notes are on the crystal's structure and ground state.", "Started from a learned potential's guess instead, DFT relaxes the crystal into another form, with space group Pnma and 15.94 Å³ per atom, which is 3 meV per atom lower.", "The ground state's moments on uranium are the spins alone, without the orbital moments that spin–orbit coupling brings. The real moments on uranium, and their order, may be quite different, and in many such metals they vanish.", "The magnetic order is undecided, since the lowest states are too close to rank with confidence.", "Spin–orbit coupling takes the ground state's density of states at the Fermi level from 0.74 to 0.92 per eV per atom. So large a change may come from a sharp peak, and is then unreliable."]}, "run_times": {"this_property": ["HSE06 single point with band energies, 3 runs (12 atoms, 108 k-points, bands at 14 k-points, spin-polarised): 17 to 28 min each on 16 vCPUs (AMD EPYC), summing to 66 min.", "PBEsol+U single point, with its SCF unconverged (12 atoms, 18 k-points, spin-polarised): 57 s on 4 vCPUs (AMD EPYC).", "PBEsol+U single point, 3 runs (12 atoms, 18 k-points, spin-polarised): 20 s to 2.4 min each on 4 vCPUs (AMD EPYC), summing to 3.1 min.", "PBEsol+U search for the lowest filling of the orbitals (12 atoms, 18 k-points, spin-polarised, light settings): 42 s on 4 vCPUs (AMD EPYC).", "HSE06 single point with band energies, with its SCF unconverged, 2 runs (12 atoms, 108 k-points, bands at 14 k-points, spin-polarised): 3.5 to 4.6 min each on 16 vCPUs (AMD EPYC).", "Together these used 20 vCPU-hours."]}}